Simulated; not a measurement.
{"subject": "Diffusion of one Cu adatom on Co(0001) with Bi in a quarter of its top layer", "series": ["Adatoms on Co(0001) with Bi in a quarter of its top layer, in which the adatom changes", "Cu adatoms on Co(0001), with a solute in a quarter of its top layer, in which the solute changes"], "substrate": "The cell has Bi₄Co₆₀ and one adatom, in 10.06 × 10.06 Å at 60°, and is 22.0 Å high. It was cut from the hcp crystal (a = 2.516 Å in RPBE, and r²SCAN+rVV10's c/a of 1.626), with close-packed rows along x, and its lowest 32 atoms are held. The added element's arrangement is a chosen model, p(2×2), and wasn't compared with others, such as mixed, clustered or misfitted ones. In RPBE the slab's moments of over 0.3 μB are all parallel. The clean slab was relaxed in each semilocal method, also from one random shake, which found nothing lower by over 0.02 eV. No other reconstruction was tried, whatever the real face does.", "method": {"RPBE": "Plane-wave PAW in the DFT code, with a cutoff of 420 eV (the middle of a smooth one), 3 × 3 k-points centred on Γ, Gaussian smearing of 0.15 eV extrapolated to zero, and a dipole correction. Spin is collinear, with a free moment. Each site and saddle is converged to 0.03 eV/Å on DFT's own forces, and each saddle's DFT curvature along its path is negative or nearly zero, unless a doubt says otherwise. Forces had an SCF tolerance of 1e-6 eV an atom, which is looser than the default. Each energy had the default, and the program's search for lower electronic states. In a magnetic slab that search keeps the order of the slab's moments.", "r²SCAN+rVV10": "Converged in the same way at its own lattice constant (-2.1%), with a cutoff of 510 eV. RPBE's points didn't give its barriers, so it had a search of its own, from those paths.", "search": "The learned potential PET-OMat-S v1.0.0, corrected to this case's 26 RPBE points, proposed the structures. From 9 unlike places it found 3 sites and traced 1 path between sites, and 5 exchanges with one surface atom, of which DFT followed the lowest if it came within about 0.6 eV of the hops. Every energy here is DFT's, but which sites a saddle joins, and the stability of each point in other directions, rest on that corrected potential.", "left_out": "The energies have no zero-point or thermal part, and no spin–orbit coupling. The cell is neutral, and the surface has no defects but those named."}, "known_errors": ["No measurement on a strained, capped, alloyed or partly covered metal was compared. Against 87 measured barriers on flat faces, mostly of metals, r²SCAN+rVV10's median error is 26% (0.08 eV), more often too high than too low, which misses our mark of 20%. Between cases that share an adatom or a substrate and differ by over 0.1 eV, it has the right order in 169 of 186 pairs, with a mean error of 47% of the mean difference. The measurements have errors too, and those of different laboratories sometimes differ severalfold. On the 67 that all three have, the median errors are 25% in r²SCAN+rVV10, 26% in PBEsol and 19% in RPBE.", "Against 26 measured adsorption energies of metal atoms, nearly all on metals, r²SCAN+rVV10's median error is 26% (0.53 eV; always guessing the measured median gives 15%), and it binds too strongly in 21. That misses our mark of 10%.", "A harder search from other starts, begun on another potential, was made for 24 random cases of this sort. It changed none of 31 barriers by over 0.03 eV, and 2 more had a value in only one of the searches. Rearranged structures are only met by chance, and it met one over 0.1 eV below the usual search's lowest in 1 of those cases. In one its lowest site was 1.6 eV (20%) higher.", "In 15 random cases on flat metals, two more layers with a finer k-mesh and more vacuum changed barriers by a mean of 0.01 eV (2% of their mean size) and at most 0.03 eV, and adsorption energies by a mean of 0.04 eV (1% or less of their mean size) and at most 0.14 eV. In 1 case the larger cell gave no barrier. In one more the two cells' lowest sites were unlike structures, 2.8 eV apart.", "In 11 random cases on flat metals, a wider cell changed barriers by a mean of 0.01 eV (3% of their mean size) and at most 0.07 eV, and adsorption energies by a mean of 0.04 eV (1% of their mean size) and at most 0.11 eV. In one more the two cells' lowest sites were unlike structures, 1.1 eV apart."], "meanings": "An adsorption energy is from the clean slab and the free atom, and is negative where the atom binds. A barrier for hopping is the highest saddle on the lowest route that was found from the adatom's lowest site to a copy of it, less that site's energy. A structure counts as rearranged, and not as a site, if an atom of the slab has left its place, or if the adatom lies over 2 Å below where it would touch the slab from above (by covalent radii). In an exchange the adatom takes a surface atom's place, and that atom becomes the adatom. Its barrier also counts from the lowest site.", "doubts": ["Some of these results are doubtful; see the notes after them."], "energies_eV": {"barrier for hopping, in the easiest direction": {"RPBE": 0.417, "r²SCAN+rVV10": 0.424}, "barrier for exchange with a surface atom": {"RPBE": 0.669}, "adsorption energy": {"RPBE": -2.191, "r²SCAN+rVV10": -3.02}, "adsorption energy in the rearranged structure": {"RPBE": -2.87}}, "rates_per_second": {"about": "At 25, 100, 250 and 400 °C, for crossing one copy of that saddle from the site that its barrier counts from, by transition-state theory with no tunnelling or recrossing. Every method takes RPBE's prefactors, which treat the adatom alone, on a held slab, as a quantum harmonic oscillator. The prefactors haven't been checked against measurements, and an error of 0.1 eV in a barrier changes a rate 49-fold at 25 °C and 5.6-fold at 400 °C.", "hopping, in the easiest direction": {"prefactor": "2.0e12, 2.0e12, 2.0e12, 2.0e12 (from vibrations of 2.6, 2.6 and 4.8 THz at the site, and 3.6 and 4.5 THz across the saddle)", "RPBE": "1.8e5, 4.6e6, 1.9e8, 1.5e9", "r²SCAN+rVV10": "1.4e5, 3.7e6, 1.6e8, 1.3e9"}, "exchange with a surface atom": {"prefactor": "2.0e12, 2.0e12, 2.0e12, 2.0e12 (assumed to be that for hopping in the easiest direction, so these rates may be tenfold off or more)", "RPBE": "9.8e0, 1.8e3, 7.1e5, 1.9e7", "r²SCAN+rVV10": "6.4e0, 1.3e3, 5.6e5, 1.6e7"}}, "routes_in_RPBE": {"barrier for hopping, in the easiest direction": "Routes of this height span the whole plane. On the corrected potential one of them has 2 moves, of 2.9 and 2.9 Å, and advances by (2.5, -4.3) Å.", "barrier for exchange with a surface atom": "On the corrected potential the Bi atom that is pushed out ends 4.6 Å from where the adatom was."}, "sites_and_saddles_in_RPBE": {"lowest site": {"place": "an fcc hollow (above no atom of the second layer)", "nearest_neighbours_A": "3 Co at 2.49, 3 Bi at 3.00", "height_over_the_clean_slab's_outermost_atom_A": 0.77, "most_displaced_atom_of_the_slab": "Bi, by 0.10 Å", "adatom's_Bader_charge_e": -0.03, "adatom's_Hirshfeld_moment_muB_along_the_top_layer's": 0.05, "change_in_the_work_function_eV": -0.09, "atoms_around_the_adatom_A": "Cu 0.00 0.00 0.00; Co -1.27 0.73 -2.01; Co 0.00 -1.47 -2.01; Co 1.27 0.73 -2.01; Bi -2.53 -1.46 -0.66; Bi 0.00 2.92 -0.67; Bi 2.53 -1.46 -0.67"}, "saddle of the hop": {"energy_over_the_lowest_site_eV": 0.417, "place": "the site atop an atom", "nearest_neighbours_A": "1 Co at 2.36, 2 Bi at 2.73", "height_over_the_clean_slab's_outermost_atom_A": 1.03, "most_displaced_atom_of_the_slab": "Bi, by 0.16 Å", "adatom's_Bader_charge_e": 0.01, "adatom's_Hirshfeld_moment_muB_along_the_top_layer's": 0.07, "change_in_the_work_function_eV": -0.07, "adatom's_rough_share_of_the_motion_along_the_path": 0.94, "atoms_around_the_adatom_A": "Cu 0.00 0.00 0.00; Co 0.01 -0.01 -2.36; Bi 1.29 2.24 -0.88; Bi -1.29 -2.24 -0.88; Co 1.23 -2.17 -2.25; Co 2.49 0.03 -2.26; Co -2.49 -0.03 -2.26; Co -1.22 2.17 -2.26"}, "saddle of the exchange": {"energy_over_the_lowest_site_eV": 0.669, "nearest_neighbours_A": "2 Co at 2.38, 1 Bi at 2.56", "height_over_the_clean_slab's_outermost_atom_A": 0.42, "most_displaced_atom_of_the_slab": "Bi, by 1.44 Å, with its neighbours 1 Cu at 2.56, 2 Co at 2.65 Å", "adatom's_Bader_charge_e": -0.07, "adatom's_Hirshfeld_moment_muB_along_the_top_layer's": 0.04, "change_in_the_work_function_eV": 0.06, "adatom's_rough_share_of_the_motion_along_the_path": 0.64, "atoms_around_the_adatom_A": "Cu 0.00 0.00 0.00; Co 0.18 1.60 -1.75; Co 1.48 -0.66 -1.75; Bi -2.19 -1.28 0.38; Co -2.27 1.30 -1.61; Co 0.00 -2.64 -1.61; Co 2.65 1.52 -1.64; Co 0.05 0.02 -3.59; Bi 1.34 3.66 -0.32; Bi 3.85 -0.69 -0.33; Co -3.73 -0.70 -1.69; Co -2.47 -2.91 -1.70; Co -1.14 3.65 -1.68; Co 2.60 -2.83 -1.68"}, "end of the exchange": {"nearest_neighbours_A": "2 Co at 2.51, 2 Co at 2.53, 1 Co at 2.56, 2 Co at 2.58, 2 Co at 2.60, 1 Bi at 2.70", "height_over_the_clean_slab's_outermost_atom_A": -1.07, "most_displaced_atom_of_the_slab": "Bi, by 1.98 Å, with its neighbours 2 Co at 2.65, 1 Cu at 2.70 Å", "adatom's_Bader_charge_e": -0.16, "adatom's_Hirshfeld_moment_muB_along_the_top_layer's": 0.08, "change_in_the_work_function_eV": 0.08, "atoms_around_the_adatom_A": "Cu 0.00 0.00 0.00; Co 1.24 2.17 -0.20; Co 2.50 -0.01 -0.20; Co 1.23 -2.20 -0.17; Co -1.29 2.17 -0.17; Co 1.22 0.70 -2.14; Co -1.27 -2.24 -0.17; Co -2.58 0.02 -0.17; Co -0.03 -1.46 -2.14; Co -1.28 0.71 -2.15; Bi -1.50 -0.86 2.08; Co 2.50 -1.47 -2.15; Co -0.03 2.90 -2.15; Co -2.54 -1.46 -2.14; Co -0.03 -0.02 -4.19"}, "other site 1": {"energy_over_the_lowest_site_eV": 0.005, "place": "an hcp hollow (above an atom of the second layer)", "nearest_neighbours_A": "3 Co at 2.49, 2 Bi at 2.99, 1 Bi at 3.00", "height_over_the_clean_slab's_outermost_atom_A": 0.76, "most_displaced_atom_of_the_slab": "Bi, by 0.10 Å", "adatom's_Bader_charge_e": -0.04, "adatom's_Hirshfeld_moment_muB_along_the_top_layer's": 0.07, "change_in_the_work_function_eV": -0.09, "atoms_around_the_adatom_A": "Cu 0.00 0.00 0.00; Co -1.29 -0.74 -2.00; Co 0.00 1.49 -2.00; Co 1.29 -0.74 -2.00; Bi -2.53 1.46 -0.66; Bi 0.00 -2.92 -0.66; Bi 2.53 1.46 -0.66; Co 0.00 0.00 -3.96"}}, "in_the_other_searches": {"r²SCAN+rVV10": {"lowest site": {"place": "an hcp hollow (above an atom of the second layer)", "nearest_neighbours_A": "3 Co at 2.44, 3 Bi at 2.90", "size_of_the_adatom's_moment_muB": 0.1}, "saddle of the easiest hop": {"place": "the site atop an atom", "nearest_neighbours_A": "1 Co at 2.28, 2 Bi at 2.65", "size_of_the_adatom's_moment_muB": 0.08}}}, "clean_surface": {"work_function_eV": {"RPBE": 3.82, "r²SCAN+rVV10": 4.08}, "largest_Hirshfeld_moment_of_an_atom_muB": {"RPBE": 1.8, "r²SCAN+rVV10": 1.85}}, "free_atom": {"moment_muB": {"RPBE": 1.0, "r²SCAN+rVV10": 1.0}}, "notes_on_the_results": {"doubts": ["The search met a structure in which the atom has gone beneath the surface, or displaced or reacted with its atoms, and which is 0.68 eV lower in RPBE and 0.86 eV lower in r²SCAN+rVV10. So any barriers are those of a metastable adatom. In RPBE that structure is the exchange's end.", "For the end of the exchange, the program warned in r²SCAN+rVV10 that it couldn't confirm the electronic state as the lowest."]}, "run_times": ["r²SCAN+rVV10 relaxation of a bulk metal in the DFT code (2 atoms): 14 s on 8 vCPUs (AMD EPYC).", "r²SCAN+rVV10 relaxation of a clean slab (64 atoms): 386 s on 16 vCPUs (AMD EPYC).", "RPBE relaxation of a bulk metal in the DFT code (2 atoms): 13 s on 8 vCPUs (AMD EPYC).", "RPBE relaxation of a clean slab, 2 runs (64 atoms): 40 to 476 s each on 16 vCPUs (AMD EPYC, Intel Xeon).", "search for sites and paths on the learned potential PET-OMat-S v1.0.0 (65 atoms): 157 s on 8 vCPUs (Intel Xeon).", "RPBE single points that steer the search in the DFT code, 5 runs (65 atoms): 103 to 258 s each on 16 vCPUs (AMD EPYC, Intel Xeon).", "search for sites and paths on the learned potential PET-OMat-S v1.0.0, corrected to the DFT points so far, 6 runs (65 atoms): 207 to 281 s each on 8 vCPUs (AMD EPYC).", "RPBE points that settle a minimum, and its search for lower states, in the DFT code, 3 runs (65 atoms): 163 to 401 s each on 16 vCPUs (AMD EPYC, Intel Xeon).", "RPBE points that settle a saddle, and its search for lower states, in the DFT code, 3 runs (65 atoms): 409 to 588 s each on 16 vCPUs (AMD EPYC 9755, Intel Xeon).", "RPBE single point of a clean slab, with the search for lower states, in the DFT code (64 atoms): 211 s on 16 vCPUs (AMD EPYC).", "RPBE states of a free atom in the DFT code (1 atoms): 11 s on 8 vCPUs (AMD EPYC).", "RPBE single points for the adatom's vibrations in the DFT code, 2 runs (65 atoms): 365 to 468 s each on 16 vCPUs (AMD EPYC 9755, Intel Xeon).", "r²SCAN+rVV10 single point of a clean slab, with the search for lower states, in the DFT code (64 atoms): 570 s on 16 vCPUs (Intel Xeon).", "r²SCAN+rVV10 states of a free atom in the DFT code (1 atoms): 30 s on 8 vCPUs (AMD EPYC).", "r²SCAN+rVV10 points that settle a minimum, and its search for lower states, in the DFT code, 4 runs (65 atoms): 438 to 785 s each on 16 vCPUs (AMD EPYC, AMD EPYC 9755, AMD EPYC 9R45).", "r²SCAN+rVV10 points that settle a saddle, and its search for lower states, in the DFT code, 3 runs (65 atoms): 528 to 1,646 s each on 16 vCPUs (AMD EPYC, AMD EPYC 9755, Intel Xeon).", "r²SCAN+rVV10 single points that steer the search in the DFT code, 3 runs (65 atoms): 281 to 551 s each on 16 vCPUs (Intel Xeon, Intel Xeon 6975P-C)."]}